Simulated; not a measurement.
{"formula": "NaZn4As3", "space_group": "R-3m", "property": "spin–orbit splittings at the band edges", "method": {"name": "r²SCAN with spin–orbit coupling", "program": "dft", "known_error": "In our tests on 11 semiconductors with no atom heavier than tellurium, r²SCAN's split-off energies were typically 5% under the measured ones (in Carrier and Wei, arXiv:cond-mat/0403409), while its gaps are usually too narrow, and its spin splittings have had only one test against measurement (Sakano et al., arXiv:1205.3005)."}, "notes": ["The bands, and so the gap, were made self-consistent with spin–orbit coupling, with no atom moved.", "The crystal has an inversion, which with time reversal keeps every level twofold, so no band's spins are split.", "Coordinates of k are in the reciprocal axes of the conventional cell."], "caution": "The crystal's structure or ground state is in some doubt; see the notes after the results.", "structure": {"cell": {"a": 4.134, "c": 32.785}, "sites": [["Na", "3a", 0, 0, 0], ["Zn", "6c", 0, 0, 0.1992], ["Zn", "6c", 0, 0, 0.4084], ["As", "3b", 0, 0, 0.5], ["As", "6c", 0, 0, 0.2737]], "relaxed_in": "r²SCAN", "starting_structure": "a measured one from the Crystallography Open Database"}, "values": {"r²SCAN_gap_without_the_coupling_eV": 0.4, "r²SCAN_gap_with_the_coupling_eV": 0.31, "valence_top_at": "Γ", "conduction_bottom_at": "near k = (0.39, 0, 1.01)", "valence_spin_splitting_meV": 0, "valence_spin_splitting_coefficient_α_eV_Å": 0, "conduction_spin_splitting_meV": 0, "conduction_spin_splitting_coefficient_α_eV_Å": 0}, "ground_state": {"method": "r²SCAN", "program": "dft", "energy_above_hull_meV_per_atom": 0, "magnetic_order": "none"}, "notes_on_the_results": {"notes": ["Without the coupling, neither edge is a threefold level that lies clear of the other bands, so no split-off energy is given.", "The remaining notes are on the crystal's structure and ground state.", "In r²SCAN, a gap as narrow as this crystal's is often half the real one, or less."]}, "run_times": {"this_property": ["r²SCAN+SOC single point with band energies (8 atoms, 100 k-points, with a search for the band edges over many further k-points): 9 s on 16 vCPUs (AMD EPYC)."]}}